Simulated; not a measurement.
{"formula": "La2SnBi", "space_group": "Cmcm", "property": "relaxed structure and formation energy", "method": {"name": "r²SCAN+rVV10", "program": "dft"}, "notes": ["A learned potential took the relaxation's first steps, and DFT finished it. No distortion of lower symmetry was looked for, except any that an order of spins or orbitals brings, so the crystal may be unstable against one.", "The values with spin–orbit coupling rest on a further run, with no atom moved. All the others leave it out.", "The hull is built from a list of measured and predicted phases of these elements, in the same method. Most of those were relaxed by a learned potential and then loosely by DFT, which in a few left the potential's cell as it was.", "Without spin–orbit coupling, which lowers free atoms of Tl, Pb, Bi and Po, the cohesive energy is too high.", "The states at the Fermi level are averaged over about 0.1 eV.", "A label such as La1 counts that element's sites, in the structure's order.", "The formation energy is relative to double hcp La, grey Sn and rhombohedral Bi.", "Our list of phases has no other structure of this formula, so none was compared."], "values": {"formation_energy_eV_per_atom": -1.099, "energy_above_hull_meV_per_atom": 26, "cohesive_energy_eV_per_atom": 4.72, "band_gap_eV": 0.0, "states_at_fermi_level_per_eV_per_atom": 0.5, "unenhanced_sommerfeld_coefficient_mJ_per_K2_per_mol_of_atoms": 1.17, "density_g_per_cm3": 7.34, "volume_Å3_per_atom": 34.27, "magnetic_order": "none", "formation_energy_with_spin_orbit_eV_per_atom": -1.097, "band_gap_with_spin_orbit_eV": 0.0, "states_at_fermi_level_with_spin_orbit_per_eV_per_atom": 0.5, "dimensions_of_bonding": 3, "is_polar": false, "nearest_neighbours_Å": {"Sn–Sn": 3.14, "La–Bi": 3.19}, "neighbours": {"La1": "1 Bi at 3.19 Å, 6 Sn (4 at 3.33 and 2 at 3.57 Å) and 2 La at 3.89 Å", "La2": "5 Bi (1 at 3.27 and 4 at 3.30 Å) and 1 Sn at 3.53 Å", "Sn": "2 Sn at 3.14 Å and 7 La (4 at 3.33, 1 at 3.53 and 2 at 3.57 Å)", "Bi": "6 La (1 at 3.19, 1 at 3.27 and 4 at 3.30 Å) [octahedron]"}, "lowest_mixture_of_other_formulas": [{"formula": "LaBi", "space_group": "Fm-3m", "share_of_atoms": 0.5, "formation_energy_eV_per_atom": -1.305, "structure_is_from": "the Materials Project"}, {"formula": "LaSn", "space_group": "Cmcm", "share_of_atoms": 0.5, "formation_energy_eV_per_atom": -0.943, "structure_is_from": "the Materials Project"}], "energy_above_that_mixture_meV_per_atom": 26}, "structure": {"cell": {"a": 4.77, "b": 25.308, "c": 4.542}, "sites": [["La", "4c", 0, 0.0623, 0.25], ["La", "4c", 0, 0.3175, 0.25], ["Sn", "4c", 0, 0.4571, 0.25], ["Bi", "4c", 0, 0.1884, 0.25]], "relaxed_in": "r²SCAN+rVV10", "before_relaxation": {"source": "a calculated one from the Alexandria database", "space_group": "Cmcm", "cell": {"a": 4.799, "b": 25.397, "c": 4.554}, "sites": [["La", "4c", 0, 0.0621, 0.25], ["La", "4c", 0, 0.3177, 0.25], ["Sn", "4c", 0, 0.4571, 0.25], ["Bi", "4c", 0, 0.1885, 0.25]]}}, "notes_on_the_results": {"notes": ["No lower state came from starting with parallel or opposed spins."], "on_the_method": {"known_error": "On compounds with a large volume per atom in our tests, it missed measured formation enthalpies by 0.06 eV per atom and volumes by 1.7% on average. Its competing phases and elements may have used any of our builds. Put on one zero, their energies agreed within 0.13 meV per atom in nine of ten, but about one magnetic run in fifty ended in another state."}}, "run_times": {"relaxation_and_ground_state": ["The learned potential PET-MAD, first guess at the structure, which DFT may not use (8 atoms): 12 s on 4 vCPUs (AMD EPYC).", "r²SCAN+rVV10 single point, 8 runs (8 atoms): from 12 s (120 k-points, light settings) to 34 s (120 k-points, spin-polarised, light settings) on 4 vCPUs (AMD EPYC), summing to 3.0 min.", "r²SCAN+rVV10 single point, 5 runs: from 10 s (8 atoms, 324 k-points) to 17 s (16 atoms, 60 k-points, spin-polarised, light settings) on 16 vCPUs, summing to 69 s.", "r²SCAN+rVV10 relaxation (8 atoms, 128 k-points, 6 steps): 15 s on 16 vCPUs (AMD EPYC).", "r²SCAN+rVV10 single point with band energies (8 atoms, 168 k-points, bands at 152 k-points): 16 s on 16 vCPUs (AMD EPYC).", "r²SCAN+rVV10 single point with density of states (8 atoms, 72 k-points, 576-point k-mesh for the density of states): 12 s on 16 vCPUs (AMD EPYC).", "r²SCAN+rVV10+SOC single point with density of states (8 atoms, 72 k-points, 576-point k-mesh for the density of states): 32 s on 16 vCPUs (AMD EPYC).", "Together these used 51 vCPU-minutes."]}}